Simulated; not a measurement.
{"formula": "CsKMnCl4", "space_group": "P2_1/m", "property": "refractive index and optical absorption", "method": {"name": "r²SCAN+U+rVV10 by independent particles, moved to HSE06's gap, without excitons, local fields, phonons or spin–orbit coupling", "program": "dft", "known_error": "We have no test on magnets, and in our tests on 54 other crystals with direct gaps over 1.2 eV, it missed the refractive index measured below the gap by 3% on average."}, "notes": ["In a magnet one shift for all transitions is crude, and those within an ion's own shell, which colour many such crystals, are missing.", "The onsets share the error of HSE06's gap. We have no test on such salts of divalent manganese, and in our tests on ten ionic halides without moments, to which it gave 4 to 6 eV, HSE06 was 1.1 to 2.6 eV narrower than the measured band gap.", "The remaining notes are on the crystal's structure and ground state.", "In our tests on five chlorides and bromides, the gap in r²SCAN with a U was up to 1.5 eV too narrow.", "r²SCAN+U+rVV10 can choose the wrong magnetic order, or give one to a crystal that really has none."], "caution": "The crystal's structure or ground state is in some doubt; see the notes after the results.", "structure": {"cell": {"a": 6.453, "b": 7.185, "c": 10.01, "beta": 113.35}, "sites": [["Cs", "2e", 0.1567, 0.25, 0.4061], ["K", "2e", 0.3124, 0.25, 0.9737], ["Mn", "2e", 0.6769, 0.25, 0.7873], ["Cl", "2e", 0.9046, 0.25, 0.6562], ["Cl", "2e", 0.877, 0.25, 0.0427], ["Cl", "4f", 0.5594, 0.4884, 0.2624]], "relaxed_in": "r²SCAN+U+rVV10 (U = 1.7 eV on Mn)", "starting_structure": "a calculated one from the Alexandria database"}, "values": {"refractive_index_at_long_wavelengths": 1.65, "electronic_permittivity": 2.71, "refractive_index_at_589_nm": 1.67, "refractive_index_at_589_nm_by_polarisation": {"along b": 1.66, "nearly perpendicular to the bc plane": 1.66, "at 10° from c": 1.68}, "birefringence_at_long_wavelengths": 0.014, "birefringence_at_589_nm": 0.015, "abbe_number": 44, "onset_of_direct_absorption_at_1_per_μm_eV": 5.62, "onset_above_band_gap_eV": 0.28, "onset_of_direct_absorption_at_10_per_μm_eV": 6.57, "direct_absorption_at_589_nm_per_μm": 0, "efficiency_of_an_ideal_solar_cell_0.5_μm_thick_by_direct_absorption_percent": 0.0}, "ground_state": {"method": "r²SCAN+U+rVV10", "program": "dft", "energy_above_hull_meV_per_atom": 53, "magnetic_order": "antiferromagnetic"}, "notes_on_the_results": {"notes": ["Every transition is moved up by 0.74 eV, which makes the least direct gap 5.34 eV, as in HSE06. That is also its band gap.", "The transition across r²SCAN+U+rVV10's least direct gap, at Γ, is weak: its Kane energy 2|p|²/m is 0.59 eV, as a mean over polarisations. The first transition at that point whose mean Kane energy is 1 eV or more lies 1.61 eV higher.", "Some polarisation reaches 1 per μm at 5.39 eV, and at 5.80 eV all of them do, a spread of 0.41 eV. The first polarisation lies along b and the last perpendicular to the ab plane, 90° apart.", "Up to 12 eV, the mean ε₂, smoothed by 0.1 eV, has peaks of 2.2 at 7.0 eV and 3.6 at 9.0 eV.", "The remaining notes are on the crystal's structure and ground state.", "The crystal's relaxation moved far from the starting structure."]}, "run_times": {"this_property": ["HSE06 single point with band energies (14 atoms, 12 k-points, bands at 6 k-points, spin-polarised): 26 s on 16 vCPUs (Intel Xeon).", "r²SCAN+U+rVV10 single point with independent-particle optics (14 atoms, 90 k-points, 146 bands, k·p interpolation between the k-points, spin-polarised): 2.2 min on 16 vCPUs (Intel Xeon).", "r²SCAN+U+rVV10 single point with independent-particle optics (14 atoms, 90 k-points, 1 k-point for the optics, 51 empty bands, spin-polarised): 41 s on 16 vCPUs (AMD EPYC).", "Together these used 53 vCPU-minutes."]}}